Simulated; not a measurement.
{"formula": "CsRhPbH6", "space_group": "P3m1", "property": "refractive index and optical absorption", "method": {"name": "r²SCAN by independent particles, moved to HSE06's gap, without excitons, local fields, phonons or spin–orbit coupling", "program": "dft", "known_error": "In our tests on 54 crystals with direct gaps over 1.2 eV, it missed the refractive index measured below the gap by 3% on average, while Abbe numbers were about a quarter too high, and absorption near the edge was often only half the measured."}, "notes": ["If p, d or f levels of Pb form a band edge, spin–orbit coupling mixes them, which can brighten a weak or forbidden transition, though not one that parity forbids.", "If this gap lies between the filled and the empty d levels of Rh, excitations within that shell can absorb light far below it.", "The onsets share the error of HSE06's gap. In our tests on 13 compounds of Ru, Rh or Os without moments, to which it gave under 2.3 eV, HSE06's gap was always wider than the measured one, by 0.35 eV on average.", "Coordinates of k are in the reciprocal axes of the conventional cell.", "The remaining notes are on the crystal's structure and ground state.", "The gap in r²SCAN is typically 20 to 30% too narrow, by our tests."], "caution": "Some of these results are doubtful; see the notes after them.", "structure": {"cell": {"a": 5.154, "c": 6.13}, "sites": [["Cs", "1a", 0, 0, 0], ["Rh", "1b", "1/3", "2/3", 0.4228], ["Pb", "1c", "2/3", "1/3", 0.5305], ["H", "3d", 0.183, 0.817, 0.5734], ["H", "3d", 0.485, 0.515, 0.257]], "relaxed_in": "r²SCAN", "starting_structure": "a calculated one from the Alexandria database"}, "values": {"refractive_index_at_long_wavelengths": 2.18, "electronic_permittivity": 4.74, "refractive_index_at_589_nm": 2.31, "refractive_index_at_589_nm_by_polarisation": {"across c": 2.43, "along c": 2.06}, "birefringence_at_long_wavelengths": 0.279, "birefringence_at_589_nm": 0.367, "abbe_number": 10, "onset_of_direct_absorption_at_1_per_μm_eV": 3.03, "onset_above_band_gap_eV": 0.25, "onset_of_direct_absorption_at_10_per_μm_eV": 3.17, "direct_absorption_at_589_nm_per_μm": 0, "efficiency_of_an_ideal_solar_cell_0.5_μm_thick_by_direct_absorption_percent": 3.8}, "ground_state": {"method": "r²SCAN", "program": "dft", "energy_above_hull_meV_per_atom": 44, "magnetic_order": "none"}, "notes_on_the_results": {"notes": ["Every transition is moved up by 0.65 eV, which makes the least direct gap 3.03 eV, as in HSE06. The band gap in HSE06 is 2.78 eV, and without phonons nothing is absorbed between the two.", "The transition across r²SCAN's least direct gap, at a point near k = (0, 0.49, 0.22), is weak: its Kane energy 2|p|²/m is 0.24 eV, as a mean over polarisations. The first transition at that point whose mean Kane energy is 1 eV or more lies 1.17 eV higher.", "Up to 10 eV, the mean ε₂, smoothed by 0.1 eV, has peaks of 3.3 at 3.4 eV, 4.6 at 4.5 eV, 7.1 at 5.6 eV and 5.3 at 7.5 eV.", "Sunlight (AM1.5G) offers 3.3 mA/cm² above the band gap of 2.78 eV, of which a film 500 nm thick on a mirror, with no reflection at its front, absorbs 1.7 by direct transitions. With only the radiative loss of a perfect absorber with that gap, a film's efficiency would be 3.8%.", "Spin–orbit coupling, which is left out, narrows the least direct gap by 0.10 eV, and may move the onsets by as much."]}, "run_times": {"this_property": ["HSE06 single point with band energies (9 atoms, 100 k-points, bands at 6 k-points): 24 s on 16 vCPUs (Intel Xeon).", "r²SCAN single point with independent-particle optics (9 atoms, 144 k-points, 58 bands, k·p interpolation between the k-points): 26 s on 4 vCPUs (Intel Xeon).", "r²SCAN single point with independent-particle optics (9 atoms, 144 k-points, 1 k-point for the optics, 19 empty bands): 8 s on 4 vCPUs (Intel Xeon).", "Together these used 8.7 vCPU-minutes."]}}